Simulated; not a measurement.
{"formula": "RbNaNbCl6", "space_group": "P-31c", "property": "band gap", "method": {"name": "HSE06, without phonons or spin–orbit coupling", "program": "dft", "known_error": "In our one test on a magnet of a 4d or 5d metal HSE06's gap was about 2 eV wider than the measured one, and in 44 magnetic insulators of 3d metals it missed by 0.7 eV on average."}, "notes": ["The least direct gap is taken within one spin.", "An atomic sphere holds only a third to three quarters of a 4d or 5d ion's spin.", "The remaining notes are on the crystal's structure and ground state.", "r²SCAN+rVV10 can choose the wrong magnetic order, or give one to a crystal that really has none."], "caution": "The crystal's structure or ground state is in some doubt; see the notes after the results.", "values": {"band_gap_eV": 1.6, "gap_type": "indirect, but nearly direct", "valence_top_at": "M", "conduction_bottom_at": "Γ", "least_direct_gap_eV": 1.62, "least_direct_gap_at": "M", "sizes_of_the_largest_moments_within_atomic_spheres_μB": {"Nb": 0.64}}, "structure": {"cell": {"a": 6.83, "c": 13.68}, "sites": [["Rb", "2b", 0, 0, 0], ["Na", "2c", "1/3", "2/3", 0.25], ["Nb", "2d", "2/3", "1/3", 0.25], ["Cl", "12i", 0.0366, 0.3876, 0.6462]], "relaxed_in": "r²SCAN+rVV10", "starting_structure": "a calculated one from the Alexandria database"}, "ground_state": {"method": "r²SCAN+rVV10", "program": "dft", "energy_above_hull_meV_per_atom": 57, "band_gap_eV": 0.42, "magnetic_order": "ferromagnetic", "kind_of_order_is_decided_in_this_method": false}, "notes_on_the_results": {"notes": ["Both edges belong to the majority spin.", "The remaining notes are on the crystal's structure and ground state.", "The magnetic order is undecided, since the lowest states are too close to rank with confidence.", "The gap depends on the order: in r²SCAN+rVV10 and on the same k-points, another state, with opposed spins and no net moment, has a gap that is 0.08 eV wider.", "A distortion to a lower symmetry strains the crystal by up to 0.6% and shifts atoms by up to 0.04 Å, which is averaged out in the structure that is given."]}, "run_times": {"this_property": ["HSE06 single point with band energies (18 atoms, 18 k-points, bands at 4 k-points, spin-polarised): 39 s on 16 vCPUs (Intel Xeon)."]}}